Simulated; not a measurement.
{"formula": "Ti6RhTe2", "space_group": "P-62m", "property": "Bader charges", "method": {"name": "r²SCAN, with Bader's analysis of the density", "program": "our DFT code", "known_error": "In our tests on over 100 crystals, our DFT code's and VASP's mean charges of an element differed by 0.01 e in the median, and by about 0.3 e at most, in perchlorates, where our DFT code's match a calculation with all the electrons."}, "notes": ["Sites are numbered by element in the order of the structure's list, and are given only where an element's atoms differ by 0.05 e or more.", "A Bader charge is not an oxidation state: in a salt it's usually smaller, and in an alloy it also counts how the atoms share the space.", "Our own script averages the atoms' charges, and gives any maximum of the density on a bond between two like atoms of a non-metal or metalloid to those atoms.", "Electrons between the atoms, as in an electride, count as an atom's unless the density has a maximum there.", "The values leave out spin–orbit coupling."], "structure": {"cell": {"a": 7.289, "c": 3.488}, "sites": [["Ti", "3f", 0.4046, 0, 0], ["Ti", "3g", 0.7522, 0, 0.5], ["Rh", "1a", 0, 0, 0], ["Te", "2d", "1/3", "2/3", 0.5]], "relaxed_in": "r²SCAN", "starting_structure": "a calculated one from the Open Quantum Materials Database"}, "values": {"mean_charges_e": {"Ti": 1.02, "Rh": -2.54, "Te": -1.78}, "charges_of_unlike_sites_e": {"Ti1": 0.96, "Ti2": 1.08}, "mean_basin_volumes_Å3": {"Ti": 12.7, "Rh": 26.0, "Te": 29.0}}, "ground_state": {"method": "r²SCAN", "program": "our DFT code", "energy_above_hull_meV_per_atom": 75, "magnetic_order": "none"}, "run_times": {"this_property": ["Our DFT code, r²SCAN single point with Bader charges (9 atoms, 686 k-points): 34 s on 4 vCPUs (AMD EPYC)."]}}